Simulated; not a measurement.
{"fragment": "CCCCC", "formula": "C5", "face": "CoSi₂(111)", "about": "Part of a survey of atoms and small clusters of C, B, Si and P, some with N or O, which a precursor or co-reactant might leave in the thermal atomic layer deposition of CoSi2 on itself. The slab was cut from the crystal at rev-vdW-DF2's lattice (a = 5.349 Å), and is 10.7 Å thick, with its lowest 50% of atoms held and Si outermost. In rev-vdW-DF2 it had the lowest surface energy of 18 endings of 9 low-index faces that aren't polar, each in its smallest cell, at chemical potentials midway between those of the film's equilibria with its two neighbouring solids. In rev-vdW-DF2's tests of this slab with Cl, CO and an adatom, a finer k-mesh than the energies' moved an energy of adsorption by up to 0.02 eV (1.6%), a wider cell (where the site was the same) by 0.01 eV (1.2%), and more held layers by 0.09 eV (7.5%), where the percentages are of those energies' mean size.", "method": "Plane-wave PAW DFT. rev-vdW-DF2 made the structures and vibrations, from starts that learned potentials proposed, and r²SCAN+rVV10, optB88-vdW and RPBE are single points on those structures. optB88-vdW is close kin to rev-vdW-DF2, so their agreement shows little, and RPBE has no dispersion, so it binds large fragments too weakly. A star marks what is adsorbed. Each fragment is alone in its cell on a clean face, where a film that grows is crowded and rough. Energies are electronic, with no zero-point energy unless they say so. The slab is Co36Si72, with its lowest 54 atoms held, in a cell of 1.12 nm² by 27.5 Å, with a dipole correction. Its k-mesh is 2×2 shifted for structures and 3×3 shifted for energies, which are extrapolated from a Gaussian smearing of 0.2 eV. Each energy had a search for lower electronic states. rev-vdW-DF2's also tested for a magnet, and the other methods have spin only where it found one. Free molecules and solids were relaxed in rev-vdW-DF2 too, in cells and meshes of their own, and each method has one cutoff for them and the slab. Atoms count as bonded within 1.22 times the sum of their covalent radii plus 0.1 Å, and hollows of different stacking aren't told apart. Wavenumbers are with the slab held still, so by the reduced mass the stretch of a bond to one of its atoms is too low, by up to about half where that atom is much the lighter.", "search": "The learned potential PET-MAD relaxed 112 starts, which were made by docking it at random sites. It then tried 96 changes to the lowest. Another learned potential relaxed 144 more starts. DFT relaxed 6 of the proposed structures. Its state came from none of those searches' starts, but from a second search or a saddle's descent.", "known_errors": ["Against 9 binding energies of H, O and small molecules on Ru, Rh and Ir, derived from measurements, the mean absolute error was 0.33 eV (29% of the mean size) in rev-vdW-DF2, 0.49 (43%) in r²SCAN+rVV10, 0.33 (29%) in optB88-vdW and 0.29 (25%) in RPBE. In rev-vdW-DF2, all of them were too strong. RPBE's error is mostly that of NH₃ and two alkanes, which it binds too weakly or not at all. In rev-vdW-DF2, 7 differences between them of over 0.2 eV (0.61 on average) were 25% off, and 100% had the right sign. So rev-vdW-DF2 missed our pass mark (0.2 eV and 25%, with differences under 50% off and 85% right in sign). Trends between faces are barely tested. No measured case had a halogen, a precursor or a large ligand, or was on Mo or a compound.", "No measured case had B, Si, P, a bare cluster or a C–C scission, and the error in an energy of formation grows with each atom.", "A random 75 early fragments were searched again, about three times as hard and from another seed. In rev-vdW-DF2 that found a state over 0.1 eV lower (3% of a mean formation energy) in 6 of them, by at most 0.8 eV. The larger ones among them had had about 50 to 65 starts on PET-MAD, where later ones have 112."], "formation_energy_eV": {"reaction": "5 CH4(g) → CCCCC* + 10 H2(g)", "rev-vdW-DF2": 9.69, "r²SCAN+rVV10": 10.73, "optB88-vdW": 9.63, "RPBE": 11.0, "range": "1.37 eV, 13% of their mean size (1.10 eV without RPBE)", "signs": "agree"}, "formation_energy_per_atom_eV": {"rev-vdW-DF2": 1.94, "r²SCAN+rVV10": 2.15, "optB88-vdW": 1.93, "RPBE": 2.2}, "in_rev-vdW-DF2": {"bonded": "C to 1 Co and 1 Si (×2); C to 1 Si; C to 1 Co and 2 Si (×2)", "bonds_to_the_slab_Å": {"C1–Si(s)": [1.81], "C1–Co(s)": [1.92], "C2–Si(s)": [2.0], "C2–Co(s)": [2.04], "C3–Si(s)": [1.91], "C4–Si(s)": [1.92, 2.42], "C4–Co(s)": [2.02], "C5–Si(s)": [1.86, 1.92], "C5–Co(s)": [2.02]}, "own_bonds_Å": {"C1–C2": 1.39, "C2–C3": 1.45, "C3–C4": 1.47, "C4–C5": 1.49}, "bader_charge_e": -4.25, "bader_charges_e": {"C1": -0.94, "C2": -0.56, "C3": -0.64, "C4": -0.69, "C5": -1.42}, "work_function_eV": {"clean": 5.15, "with_it": 4.97}, "d_band_centre_of_the_bonded_atoms_when_clean_eV": -1.26, "largest_move_of_a_slab_atom_Å": 1.28, "poses_and_their_eV_above_it_on_the_structures_mesh": [["C to 1 Co and 1 Si (×2); C to 1 Si; C to 1 Co and 2 Si (×2)", 0.0], ["C to 2 Co and 2 Si (×2); C to 1 Co and 1 Si (×3)", 0.42], ["C to 1 Co and 1 Si (×2); C to 1 Si (×3)", 0.42], ["C to 1 Co and 1 Si (×2); C to 1 Si; C to 1 Co", 0.45], ["C to 1 Co and 1 Si (×2)", 0.52], ["C to 1 Co and 2 Si (×2); C to 1 Co and 1 Si (×3)", 0.57]], "structure_Å": "C1 0.00 0.00 1.03; C2 0.20 -1.37 1.16; C3 -0.92 -2.28 1.24; C4 -1.16 -3.73 1.16; C5 -2.64 -3.85 1.13; Co(s) -0.17 -0.73 -0.73; Si(s) -0.04 1.60 0.19; Si(s) 1.86 -1.86 0.18; Si(s) -2.78 -1.94 0.94; Co(s) -1.87 -3.55 -0.72; Si(s) -0.01 -4.90 0.17; Si(s) -3.81 -4.93 0.17"}, "notes_on_the_results": {"doubts": ["It moves an atom of the slab by 1.28 Å, so it doesn't simply lie on the face as that was cut."]}, "run_times": ["a search for a fragment's poses with the learned potential PET-MAD (113 atoms): 705 s on 16 vCPUs (AMD EPYC).", "relaxations with a learned potential, and not DFT (113 atoms): 15 s on one shared H100.", "rev-vdW-DF2 relaxation of a slab, 7 runs (108 to 113 atoms): 32 to 219 s each on 16 vCPUs (AMD EPYC, Intel Xeon).", "rev-vdW-DF2 single point on a slab, with a search for lower electronic states, 3 runs (108 to 113 atoms): 19 to 418 s each on 16 vCPUs (AMD EPYC, Intel Xeon).", "r²SCAN+rVV10 single point on a slab, with a search for lower electronic states, 2 runs (108 to 113 atoms): 115 to 528 s each on 16 vCPUs (AMD EPYC, Intel Xeon).", "optB88-vdW single point on a slab, with a search for lower electronic states, 2 runs (108 to 113 atoms): 45 to 74 s each on 16 vCPUs (AMD EPYC).", "RPBE single point on a slab, with a search for lower electronic states, 2 runs (108 to 113 atoms): 34 to 37 s each on 16 vCPUs (AMD EPYC).", "rev-vdW-DF2 force constants of an adsorbate by finite differences in the DFT code (113 atoms): 909 s on 16 vCPUs (AMD EPYC)."]}